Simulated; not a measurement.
{"material": "amorphous SiO₂/largely crystalline HfO₂ with an oxide layer of Ra", "family": "dipole layers between amorphous silica and largely crystalline hafnia", "design": {"dopant": "Ra", "codopant": null, "share": 50}, "added_cations_1e14_per_cm2": {"Ra": 7.26}, "method": "Learned potentials made this structure. NEP89 quenched the two films, and PET-MAD relaxed them, and then, with every mass set to 25 u, melted the middle of the stack at 5000 K, held it at 3200 K for 4.5 ps, cooled it to 1400 K in 9 ps and then to 100 K, and relaxed it. r²SCAN at 500 eV (PAW, Γ point, dipole correction) then relaxed it for up to 12 steps, towards 0.12 eV/Å. Atoms tagged 0 stayed where the potentials put them, and those tagged 2 moved as one body. The undoped stacks' and crystalline oxides' values were calculated beforehand in the DFT code, with the same PAW files. A threshold shift is the vacuum step of a blank, which is the same stack with a layer of HfO₂, less this stack's.", "check_against_measurements": "This method missed its check: for six elements, differences between mean shifts were 0.32 V off, where 0.25 was allowed and predicting no change gives 0.44. That supports a large change's direction, and not its size. The other quantities are unchecked. No measured shift was compared for Ra.", "limits": "There is no silicon channel, gate metal or fixed charge, and the layer was put at the interface by hand. The potentials have no explicit long-range electrostatics. PET-MAD's energies favour large dipoles more than r²SCAN's do, so it probably exaggerates differences between layers. The slab's free faces can set its gap. The melt's height is fixed by an assumed volume for each oxide, which the added thickness mostly repeats.", "note": "This is one small glass. Its step scatters from glass to glass by 0.6 to 1.2 V, depending on the layer, so only the mean of many is a prediction. A state's shares are as the DFT code divides it among the atoms, and another division would give other shares.", "zero_of_the_shifts": "The blank only adds HfO₂ to HfO₂, which should shift nothing, yet its vacuum step lies 0.26 ± 0.05 V from that of the stack with no layer, for an unknown cause. So the zero of these shifts is unsure by about that much, and those from the blank were mostly more negative than the measured ones.", "threshold_shift_of_all_cells_V": {"mean": -1.057, "standard_error": 0.083, "cells": 127, "mean_from_the_stack_with_no_layer": -0.793}, "r2SCAN": {"vacuum_step_hafnia_less_silica_eV": -0.655, "slab_gap_eV": 3.288, "highest_filled_state_shares": {"O": 0.94, "Si": 0.0, "Hf": 0.04, "Ra": 0.01}, "lowest_empty_state_shares": {"O": 0.45, "Si": 0.01, "Hf": 0.06, "Ra": 0.47}, "threshold_shift_V": -0.963, "largest_force_left_eV_per_angstrom": 0.07, "dopants": {"Ra": {"effective_coordination_number": 5.57, "oxygen_bond_angstrom": 2.775, "share_of_its_oxygens_on_Si": 0.25, "share_of_its_oxygens_on_Hf": 0.84}}, "Si_O_Si_bridges": 45, "oxygens_on_one_Si": 7, "O_O_bonds": 0}, "structure_from_the_learned_potentials": {"cell_angstrom": [10.5, 10.5, 30.0], "elements": "O O O O Si O Si O O O O O Si O O Si Si Si O Si Si O O O Si O Si O O Si O O O Si O O O O O Si Si O O Si O O O O O Si Si O O O O O O Si Si O Si O O O Si Si O O Si O O Si O O Hf Hf O O O O O O O O O Hf Hf O Hf O Hf Hf Hf Hf O O Hf O Hf O O O O O O O O Hf Hf O Hf Hf Hf O O O Hf O O O O O O Hf O Hf O O O O O O Hf Hf O O O Hf O O O O Hf Hf Ra Ra O Ra O Ra O O O Ra Ra O Ra O Ra O", "tags": "1011000011011110101110010000111011011111000100010111010000001110010100101121121211222112121112222122121112122222112222212112111112122121111222121111111111111111", "positions_angstrom": [[4.03, 8.315, 10.284], [8.443, 6.073, 7.754], [2.329, 6.166, 10.309], [4.941, 0.021, 11.576], [9.724, 2.888, 8.235], [2.887, 0.908, 7.94], [4.263, 3.494, 6.908], [10.034, 6.24, 5.744], [0.696, 9.436, 10.066], [0.877, 1.26, 11.573], [4.219, 4.968, 6.241], [10.12, 6.248, 10.29], [3.698, 1.752, 9.051], [5.01, 5.898, 10.144], [2.895, 7.799, 12.42], [7.697, 0.242, 5.765], [1.916, 2.511, 11.512], [8.454, 5.959, 6.121], [6.963, 1.571, 10.945], [0.982, 5.573, 11.034], [6.233, 7.286, 13.128], [3.634, 6.554, 8.102], [2.22, 6.694, 5.938], [8.788, 2.749, 12.189], [1.938, 1.7, 6.853], [7.77, 4.581, 5.53], [6.352, 8.117, 6.024], [4.83, 7.526, 5.88], [7.678, 5.172, 9.949], [5.961, 0.448, 10.375], [6.113, 4.304, 11.841], [3.028, 2.708, 6.152], [8.913, 8.753, 8.894], [9.052, 5.592, 9.195], [8.655, 2.882, 7.048], [9.197, 2.015, 9.518], [5.269, 8.547, 12.862], [7.35, 7.768, 14.184], [3.053, 1.931, 10.509], [8.592, 1.687, 10.982], [7.491, 9.409, 8.408], [9.236, 10.458, 5.321], [0.541, 7.594, 7.839], [0.195, 10.305, 11.359], [6.641, 9.567, 5.292], [3.904, 3.24, 8.5], [10.012, 4.357, 8.87], [6.772, 9.699, 9.816], [6.643, 8.289, 7.607], [3.712, 6.77, 9.702], [6.401, 5.539, 10.853], [2.99, 10.073, 12.704], [7.672, 0.173, 7.399], [0.501, 9.311, 12.617], [0.144, 10.117, 7.606], [0.609, 8.67, 5.438], [5.844, 3.1, 6.736], [0.024, 8.908, 8.687], [0.727, 7.261, 6.238], [7.322, 1.73, 5.213], [1.952, 8.861, 13.218], [1.242, 3.901, 11.043], [0.87, 5.929, 12.586], [1.306, 0.767, 5.681], [0.179, 10.134, 5.976], [4.06, 8.941, 11.819], [0.671, 2.4, 7.654], [9.126, 0.18, 11.356], [3.73, 6.478, 6.505], [7.495, 7.1, 5.479], [5.119, 1.033, 9.16], [7.357, 3.101, 6.119], [2.86, 7.226, 19.049], [2.006, 2.572, 20.457], [7.439, 7.067, 24.359], [3.61, 3.723, 20.443], [4.831, 5.259, 21.186], [8.587, 1.818, 24.787], [8.432, 3.221, 20.063], [8.913, 3.569, 22.974], [9.191, 9.178, 16.051], [5.165, 10.349, 18.984], [3.337, 5.314, 24.784], [0.939, 3.565, 22.781], [0.9, 8.817, 24.74], [0.664, 10.416, 20.35], [4.174, 1.234, 13.364], [8.588, 8.816, 24.787], [0.268, 3.507, 20.599], [6.188, 3.57, 22.774], [6.543, 6.219, 15.736], [7.232, 3.487, 13.196], [2.686, 7.254, 21.058], [7.439, 3.568, 24.36], [3.343, 8.821, 24.783], [6.147, 8.819, 24.728], [4.779, 8.82, 23.254], [2.113, 5.281, 20.684], [10.031, 8.818, 23.265], [3.342, 1.818, 24.783], [8.234, 6.669, 16.823], [3.658, 3.568, 22.966], [5.946, 2.094, 13.813], [5.914, 4.696, 16.726], [5.665, 3.428, 19.498], [3.663, 7.068, 22.974], [3.257, 4.287, 18.511], [4.778, 1.82, 23.254], [7.442, 0.066, 24.36], [0.898, 1.819, 24.742], [10.03, 1.819, 23.266], [2.192, 3.566, 24.364], [3.845, 10.463, 20.421], [10.212, 9.935, 18.68], [8.911, 7.071, 22.969], [6.142, 5.319, 24.731], [2.192, 7.068, 24.365], [6.189, 7.066, 22.772], [0.941, 7.071, 22.78], [9.981, 5.342, 21.209], [3.662, 0.07, 22.967], [0.381, 4.093, 18.697], [4.01, 0.62, 15.139], [2.197, 0.067, 24.366], [1.59, 5.991, 16.492], [9.16, 7.071, 20.56], [10.131, 1.577, 21.079], [9.878, 8.884, 21.172], [4.508, 1.776, 21.141], [0.894, 5.322, 24.732], [2.342, 0.261, 19.159], [8.585, 5.32, 24.784], [4.776, 5.317, 23.256], [6.874, 4.145, 20.823], [6.146, 1.821, 24.727], [4.493, 8.589, 21.122], [5.446, 6.11, 13.918], [1.7, 5.606, 18.392], [10.395, 6.94, 18.929], [8.915, 0.068, 22.974], [0.941, 0.067, 22.785], [6.19, 0.067, 22.774], [9.323, 8.34, 17.781], [10.026, 5.321, 23.26], [4.572, 2.574, 17.256], [2.743, 9.106, 16.983], [7.991, 8.351, 19.247], [8.6, 4.132, 17.563], [7.542, 5.894, 20.233], [5.593, 7.157, 19.06], [2.046, 9.088, 20.99], [7.841, 4.725, 14.572], [5.44, 7.756, 16.409], [6.755, 9.877, 15.558], [7.516, 0.436, 20.318], [2.746, 2.616, 12.942], [9.84, 7.026, 14.404], [6.908, 6.809, 11.746], [2.896, 5.495, 14.171], [1.755, 8.401, 14.706]]}, "structure_after_r2SCAN": {"cell_angstrom": [10.5, 10.5, 30.0], "elements": "O O O O Si O Si O O O O O Si O O Si Si Si O Si Si O O O Si O Si O O Si O O O Si O O O O O Si Si O O Si O O O O O Si Si O O O O O O Si Si O Si O O O Si Si O O Si O O Si O O Hf Hf O O O O O O O O O Hf Hf O Hf O Hf Hf Hf Hf O O Hf O Hf O O O O O O O O Hf Hf O Hf Hf Hf O O O Hf O O O O O O Hf O Hf O O O O O O Hf Hf O O O Hf O O O O Hf Hf Ra Ra O Ra O Ra O O O Ra Ra O Ra O Ra O", "tags": "1011000011011110101110010000111011011111000100010111010000001110010100101121121211222112121112222122121112122222112222212112111112122121111222121111111111111111", "positions_angstrom": [[3.998, 8.182, 10.306], [8.443, 6.073, 7.754], [2.229, 6.092, 10.251], [4.866, -0.109, 11.566], [9.724, 2.888, 8.235], [2.887, 0.908, 7.94], [4.263, 3.494, 6.908], [10.034, 6.24, 5.744], [0.727, 9.391, 10.055], [0.869, 1.184, 11.581], [4.219, 4.968, 6.241], [10.044, 6.214, 10.318], [3.679, 1.757, 9.071], [4.91, 5.718, 10.128], [2.849, 7.641, 12.43], [7.697, 0.242, 5.765], [1.855, 2.484, 11.528], [8.454, 5.959, 6.121], [6.956, 1.451, 10.987], [0.913, 5.524, 11.062], [6.099, 7.056, 13.119], [3.634, 6.554, 8.102], [2.22, 6.694, 5.938], [8.796, 2.615, 12.203], [1.938, 1.7, 6.853], [7.77, 4.581, 5.53], [6.352, 8.117, 6.024], [4.83, 7.526, 5.88], [7.602, 5.095, 9.868], [5.908, 0.368, 10.413], [6.111, 4.085, 11.737], [3.028, 2.708, 6.152], [8.914, 8.761, 8.879], [9.008, 5.56, 9.21], [8.655, 2.882, 7.048], [9.169, 1.999, 9.499], [5.221, 8.401, 12.884], [7.197, 7.444, 14.221], [3.004, 1.939, 10.508], [8.592, 1.598, 10.965], [7.491, 9.409, 8.408], [9.236, 10.458, 5.321], [0.541, 7.594, 7.839], [0.202, 10.223, 11.37], [6.641, 9.567, 5.292], [3.904, 3.24, 8.5], [10.012, 4.357, 8.87], [6.731, 9.654, 9.794], [6.643, 8.289, 7.607], [3.651, 6.66, 9.717], [6.324, 5.378, 10.816], [2.926, 9.903, 12.718], [7.672, 0.173, 7.399], [0.454, 9.204, 12.612], [0.144, 10.117, 7.606], [0.609, 8.67, 5.438], [5.844, 3.1, 6.736], [0.024, 8.908, 8.687], [0.727, 7.261, 6.238], [7.322, 1.73, 5.213], [1.873, 8.672, 13.232], [1.146, 3.845, 11.044], [0.801, 5.879, 12.606], [1.306, 0.767, 5.681], [0.179, 10.134, 5.976], [4.004, 8.795, 11.848], [0.671, 2.4, 7.654], [9.133, 0.086, 11.282], [3.73, 6.478, 6.505], [7.495, 7.1, 5.479], [5.093, 1.033, 9.213], [7.357, 3.101, 6.119], [2.495, 6.768, 19.138], [1.629, 2.088, 20.564], [7.072, 6.512, 24.502], [3.215, 3.25, 20.476], [4.415, 4.746, 21.319], [8.22, 1.263, 24.93], [8.002, 2.625, 20.158], [8.546, 3.014, 23.117], [8.756, 8.874, 16.301], [4.719, 9.781, 19.007], [2.97, 4.759, 24.927], [0.572, 3.01, 22.924], [0.533, 8.262, 24.882], [0.328, 9.872, 20.555], [4.019, 1.109, 13.362], [8.222, 8.261, 24.93], [-0.128, 2.977, 20.692], [5.821, 3.015, 22.917], [6.316, 5.899, 15.701], [7.122, 3.215, 13.142], [2.406, 6.724, 21.156], [7.073, 3.013, 24.503], [2.976, 8.266, 24.926], [5.78, 8.264, 24.871], [4.412, 8.265, 23.397], [1.729, 4.791, 20.766], [9.664, 8.263, 23.408], [2.975, 1.263, 24.926], [7.934, 6.258, 16.895], [3.292, 3.013, 23.109], [5.846, 1.826, 13.776], [5.574, 4.408, 16.68], [5.232, 2.965, 19.564], [3.296, 6.513, 23.117], [2.829, 3.838, 18.558], [4.412, 1.265, 23.396], [7.075, -0.488, 24.503], [0.531, 1.264, 24.885], [9.663, 1.264, 23.409], [1.825, 3.011, 24.507], [3.535, 9.928, 20.54], [9.822, 9.459, 18.914], [8.545, 6.516, 23.112], [5.775, 4.764, 24.874], [1.825, 6.513, 24.508], [5.822, 6.511, 22.915], [0.574, 6.516, 22.923], [9.574, 4.787, 21.35], [3.295, -0.484, 23.11], [-0.028, 3.617, 18.812], [3.759, 0.532, 15.123], [1.83, -0.488, 24.508], [1.122, 5.717, 16.631], [8.742, 6.51, 20.686], [9.773, 1.041, 21.244], [9.47, 8.319, 21.333], [4.184, 1.233, 21.264], [0.528, 4.767, 24.875], [1.97, -0.269, 19.378], [8.218, 4.766, 24.926], [4.409, 4.762, 23.399], [6.469, 3.584, 20.904], [5.779, 1.266, 24.87], [4.167, 8.047, 21.249], [5.263, 5.856, 13.804], [1.283, 5.179, 18.502], [9.983, 6.418, 19.084], [8.548, -0.487, 23.117], [0.574, -0.488, 22.928], [5.823, -0.488, 22.917], [8.949, 7.881, 17.953], [9.659, 4.766, 23.402], [4.292, 2.245, 17.237], [2.574, 8.773, 17.169], [7.606, 7.824, 19.383], [8.206, 3.724, 17.646], [7.145, 5.311, 20.27], [5.239, 6.616, 18.995], [1.681, 8.508, 21.192], [7.644, 4.402, 14.565], [5.132, 7.379, 16.333], [6.425, 9.561, 15.514], [7.244, -0.184, 20.511], [2.664, 2.579, 12.96], [9.693, 6.778, 14.578], [6.779, 6.652, 11.714], [2.728, 5.46, 14.379], [1.662, 8.201, 14.717]]}, "run_times": ["melt and quench of 2 cells with the learned potential PET-MAD, 64 runs (160 atoms): 1,939 to 7,159 s each on 4 vCPUs (AMD EPYC, Intel Xeon).", "r²SCAN relaxation, 127 runs (160 atoms): 325 to 2,593 s each on 16 vCPUs (AMD EPYC, Intel Xeon).", "HSE06 single point, 4 runs (160 atoms): 514 to 801 s each on 16 vCPUs (AMD EPYC, Intel Xeon)."]}